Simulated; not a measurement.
{"formula": "Sc6SbSe2S3", "space_group": "C2/m", "property": "relaxed structure and formation energy", "method": {"name": "r²SCAN", "program": "dft", "known_error": "On compounds other than oxides and halides in our tests, it missed measured formation enthalpies by 0.06 eV per atom and volumes by 1.6% on average. Its competing phases and elements may have used any of our builds. Put on one zero, their energies agreed within 0.13 meV per atom in nine of ten, but about one magnetic run in fifty ended in another state."}, "notes": ["A learned potential took the relaxation's first steps, and DFT finished it. No distortion of lower symmetry was looked for, except any that an order of spins or orbitals brings, so the crystal may be unstable against one.", "The values with spin–orbit coupling rest on a further run, with no atom moved. All the others leave it out.", "The hull is built from a list of measured and predicted phases of these elements, in the same method. Most of those were relaxed by a learned potential and then loosely by DFT, which in a few left the potential's cell as it was.", "In our tests the cohesive energies of 22 transition metals missed by 0.4 eV per atom on average, and a compound carries its elements' errors in proportion.", "The states at the Fermi level are averaged over about 0.1 eV.", "A label such as Sc1 counts that element's sites, in the structure's order.", "Our list of phases has no other structure of this formula, so none was compared."], "structure": {"cell": {"a": 16.747, "b": 3.796, "c": 7.705, "beta": 104.24}, "sites": [["Sc", "4i", 0.161, 0, 0.5963], ["Sc", "4i", 0.1752, 0, 0.0664], ["Sc", "4i", 0.4939, 0, 0.2715], ["Sb", "2a", 0, 0, 0], ["Se", "4i", 0.3317, 0, 0.6656], ["S", "2c", 0, 0, 0.5], ["S", "4i", 0.3335, 0, 0.1706]], "relaxed_in": "r²SCAN", "before_relaxation": {"source": "a calculated one from the Alexandria database", "space_group": "C2/m", "cell": {"a": 16.775, "b": 3.794, "c": 7.747, "beta": 104.3}, "sites": [["Sc", "4i", 0.1613, 0, 0.5968], ["Sc", "4i", 0.1756, 0, 0.0656], ["Sc", "4i", 0.4942, 0, 0.2735], ["Sb", "2a", 0, 0, 0], ["Se", "4i", 0.332, 0, 0.6667], ["S", "2c", 0, 0, 0.5], ["S", "4i", 0.334, 0, 0.1711]]}}, "values": {"formation_energy_eV_per_atom": -1.827, "energy_above_hull_meV_per_atom": 62, "cohesive_energy_eV_per_atom": 5.21, "band_gap_eV": 0.0, "states_at_fermi_level_per_eV_per_atom": 0.44, "unenhanced_sommerfeld_coefficient_mJ_per_K2_per_mol_of_atoms": 1.03, "density_g_per_cm3": 4.52, "volume_Å3_per_atom": 19.78, "magnetic_order": "none", "formation_energy_with_spin_orbit_eV_per_atom": -1.826, "band_gap_with_spin_orbit_eV": 0.0, "states_at_fermi_level_with_spin_orbit_per_eV_per_atom": 0.44, "dimensions_of_bonding": 3, "is_polar": false, "nearest_neighbours_Å": {"Sc–S": 2.57, "Sc–Se": 2.78, "Sc–Sb": 2.85}, "neighbours": {"Sc1": "3 S (2 at 2.60 and 1 at 2.62 Å), 3 Se (1 at 2.78 and 2 at 2.79 Å) and 3 Sc (2 at 3.56 and 1 at 3.57 Å) [ScS₃Se₃ octahedron, angles 85 to 94°]", "Sc2": "3 S (1 at 2.57 and 2 at 2.61 Å), 2 Se at 2.83 Å, 1 Sb at 2.85 Å and 3 Sc (2 at 3.49 and 1 at 3.57 Å)", "Sc3": "3 S (2 at 2.57 and 1 at 2.61 Å), 1 Se at 2.84 Å, 2 Sb at 2.85 Å and 3 Sc (1 at 3.48 and 2 at 3.56 Å)", "Sb": "6 Sc at 2.85 Å [octahedron, angles 84 to 96°]", "Se": "6 Sc at 2.78 to 2.84 Å", "S1 and S2": "6 Sc at 2.57 to 2.62 Å"}, "shortest_distances_of_other_pairs_Å": {"Sb–Sb": 3.8}, "lowest_mixture_of_other_formulas": [{"formula": "Sc2SeS", "space_group": "P6_3/mmc", "share_of_atoms": 0.667, "formation_energy_eV_per_atom": -2.017, "structure_is_by_analogy": true}, {"formula": "Sc2SbS", "space_group": "Pnma", "share_of_atoms": 0.333, "formation_energy_eV_per_atom": -1.631, "structure_is_from": "OQMD"}], "energy_above_that_mixture_meV_per_atom": 62}, "notes_on_the_results": {"notes": ["Through its 3 Se and 3 S, Sc1 shares edges with 12 Sc, and corners with 6 Sc (Sc–S/Se–Sc 179 to 180°). Through its 2 Se and 3 S, Sc2 shares edges with 8 Sc, and corners with 9 Sc (Sc–S/Se–Sc 95 to 179°). Through its 1 Se and 3 S, Sc3 shares edges with 5 Sc, and corners with 10 Sc (Sc–S/Se–Sc 95 to 180°). That count leaves out Sb.", "The formation energy is relative to hcp Sc (ferromagnetic in r²SCAN, unlike the real metal; the moments lower that metal by about 40 meV per Sc atom), rhombohedral Sb, trigonal Se and orthorhombic S₈.", "No lower state came from starting with parallel spins."]}, "run_times": {"relaxation_and_ground_state": ["The learned potential PET-MAD, first guess at the structure, which DFT may not use (12 atoms): 12 s on 4 vCPUs (AMD EPYC).", "r²SCAN single point, 2 runs (12 atoms): 10 s (135 k-points, light settings) and 15 s (36 k-points, spin-polarised) on 4 vCPUs (AMD EPYC).", "r²SCAN single point, 3 runs (12 atoms): from 9 s (135 k-points, spin-polarised, light settings) to 14 s (450 k-points) on 16 vCPUs (AMD EPYC), summing to 32 s.", "r²SCAN relaxation (12 atoms, 160 k-points, 5 steps): 15 s on 16 vCPUs (AMD EPYC).", "r²SCAN single point with band energies (12 atoms, 192 k-points, bands at 282 k-points): 16 s on 16 vCPUs (AMD EPYC).", "r²SCAN single point with density of states (12 atoms, 96 k-points, 768-point k-mesh for the density of states): 14 s on 16 vCPUs (AMD EPYC).", "r²SCAN+SOC single point with density of states (12 atoms, 96 k-points, 768-point k-mesh for the density of states): 44 s on 16 vCPUs (AMD EPYC).", "Together these used 35 vCPU-minutes."]}}